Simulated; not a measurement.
{"formula": "C16H12", "space_group": "P2_1/c", "property": "Bader charges", "method": {"name": "r²SCAN+rVV10, with Bader's analysis of the density", "program": "our DFT code", "known_error": "In our tests on over 100 crystals, our DFT code's and VASP's mean charges of an element differed by 0.01 e in the median, and by about 0.3 e at most, in perchlorates, where our DFT code's match a calculation with all the electrons."}, "notes": ["Sites are numbered by element in the order of the structure's list, and are given only where an element's atoms differ by 0.05 e or more.", "A Bader charge is not an oxidation state: in a salt it's usually smaller, and in an alloy it also counts how the atoms share the space.", "Our own script averages the atoms' charges, and gives any maximum of the density on a bond between two like atoms of a non-metal or metalloid to those atoms.", "The remaining notes are on the crystal's structure and ground state.", "In a crystal of molecules, the gap in r²SCAN+rVV10 was typically 35 to 45% narrower than by G₀W₀ in our tests."], "values": {"mean_charges_e": {"C": -0.04, "H": 0.05}, "charges_of_unlike_sites_e": {"C1": -0.04, "C2": -0.01, "C3": -0.06, "C4": -0.06, "C5": -0.03, "C6": -0.03, "C7": -0.04, "C8": -0.05}, "mean_basin_volumes_Å3": {"C": 11.1, "H": 6.9}}, "structure": {"cell": {"a": 12.077, "b": 5.077, "c": 8.672, "beta": 101.07}, "sites": [["C", "4e", 0.0506, 0.0414, 0.0371], ["C", "4e", 0.0902, 0.2615, 0.1576], ["C", "4e", 0.1682, 0.536, 0.5426], ["C", "4e", 0.2082, 0.1604, 0.153], ["C", "4e", 0.2399, 0.7104, 0.4868], ["C", "4e", 0.3212, 0.193, 0.2146], ["C", "4e", 0.3548, 0.6773, 0.5482], ["C", "4e", 0.3944, 0.0185, 0.1586], ["H", "4e", 0.0623, 0.241, 0.2696], ["H", "4e", 0.0725, 0.037, 0.615], ["H", "4e", 0.2112, 0.6361, 0.9017], ["H", "4e", 0.3524, 0.1579, 0.8016], ["H", "4e", 0.4152, 0.6924, 0.009], ["H", "4e", 0.4845, 0.0359, 0.2023]], "relaxed_in": "r²SCAN+rVV10", "starting_structure": "a measured one from the Crystallography Open Database"}, "ground_state": {"method": "r²SCAN+rVV10", "program": "our DFT code", "energy_above_hull_meV_per_atom": 252, "magnetic_order": "none"}, "notes_on_the_results": {"notes": ["The remaining notes are on the crystal's structure and ground state.", "Its volume ends 7% smaller than in the measured structure from which it began. The calculation leaves out thermal and zero-point expansion."]}, "run_times": {"this_property": ["Our DFT code, r²SCAN+rVV10 single point with Bader charges (56 atoms, 80 k-points): 24 s on 16 vCPUs (Intel Xeon)."]}}